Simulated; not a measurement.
{"formula": "CaAgP", "space_group": "P2_1/m", "property": "electric field gradients and quadrupole couplings", "method": {"name": "r²SCAN", "program": "dft", "known_error": "In our tests on 74 crystals, 83 quadrupole couplings of various elements lay typically 10% from the measured ones, and within 25% four times in five, though small ones can be far off."}, "notes": ["The gradients are for atoms at rest. Vzz is the tensor's principal value of largest size. A coupling is the size of eQVzz/h, for the isotope's tabulated quadrupole moment Q (Stone, IAEA, INDC(NDS)-0833, 2021). A site's number counts its element's sites in the structure's order."], "caution": "Some of these results are doubtful; see the notes after them.", "values": {"sites": {"Ca1": {"Vzz_1e21_V_per_m2": 1.01, "asymmetry": 0.34, "Vzz_axis": "towards a neighbouring P", "isotope": "43Ca", "quadrupole_coupling_size_MHz": 0.994, "highest_NQR_line_MHz": 0.21}, "Ca2": {"Vzz_1e21_V_per_m2": 0.8, "asymmetry": 0.35, "Vzz_axis": "along a (towards a neighbouring P)", "isotope": "43Ca", "quadrupole_coupling_size_MHz": 0.789, "highest_NQR_line_MHz": 0.167}, "Ca3": {"Vzz_1e21_V_per_m2": 0.53, "asymmetry": 0.43, "Vzz_axis": "at 20° to its shortest bond (to P)", "isotope": "43Ca", "quadrupole_coupling_size_MHz": 0.524, "highest_NQR_line_MHz": 0.11}, "Ag1": {"Vzz_1e21_V_per_m2": -2.21, "asymmetry": 0.25}, "Ag2": {"Vzz_1e21_V_per_m2": -2.65, "asymmetry": 0.74}, "Ag3": {"Vzz_1e21_V_per_m2": -2.7, "asymmetry": 0.88}, "P1": {"Vzz_1e21_V_per_m2": 5.18, "asymmetry": 0.54}, "P2": {"Vzz_1e21_V_per_m2": -5.31, "asymmetry": 0.41}, "P3": {"Vzz_1e21_V_per_m2": -5.83, "asymmetry": 0.1}}}, "structure": {"cell": {"a": 7.084, "b": 4.185, "c": 12.104, "beta": 90.23}, "sites": [["Ca", "2e", 0.0321, 0.25, 0.1222], ["Ca", "2e", 0.1591, 0.25, 0.4183], ["Ca", "2e", 0.5336, 0.25, 0.2084], ["Ag", "2e", 0.1351, 0.25, 0.7071], ["Ag", "2e", 0.5041, 0.25, 0.5882], ["Ag", "2e", 0.6412, 0.25, 0.9583], ["P", "2e", 0.253, 0.25, 0.919], ["P", "2e", 0.7509, 0.25, 0.4134], ["P", "2e", 0.7593, 0.25, 0.7497]], "relaxed_in": "r²SCAN", "starting_structure": "a calculated one from the Alexandria database"}, "ground_state": {"method": "r²SCAN", "program": "dft", "energy_above_hull_meV_per_atom": 7, "magnetic_order": "none"}, "notes_on_the_results": {"notes": ["Where the asymmetry is near 1, Vzz's sign and axis say little.", "The remaining notes are on the crystal's structure and ground state.", "The crystal lies 7 meV per atom above another structure of this formula, a measured one (COD 7209300) in space group P-62m.", "In r²SCAN, a gap as narrow as this crystal's is often half the real one, or less."]}, "run_times": {"this_property": ["r²SCAN single point with electric field gradients (18 atoms, 135 k-points): 12 s on 16 vCPUs (AMD EPYC)."]}}